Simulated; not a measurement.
{"formula": "Sr2PdGa10", "space_group": "I4/mmm", "property": "relaxed structure and formation energy", "method": {"name": "r²SCAN", "program": "dft", "known_error": "On alloys and other crystals with few anions or none in our tests, it missed measured formation enthalpies by 0.05 eV per atom and volumes by 1.5% on average. Its competing phases and elements may have used any of our builds. Put on one zero, their energies agreed within 0.13 meV per atom in nine of ten, but about one magnetic run in fifty ended in another state."}, "notes": ["A learned potential took the relaxation's first steps, and DFT finished it. No distortion of lower symmetry was looked for, except any that an order of spins or orbitals brings, so the crystal may be unstable against one.", "The hull is built from a list of measured and predicted phases of these elements, in the same method. Most of those were relaxed by a learned potential and then loosely by DFT, which in a few left the potential's cell as it was.", "In our tests the cohesive energies of 22 transition metals missed by 0.4 eV per atom on average, and a compound carries its elements' errors in proportion.", "The states at the Fermi level are averaged over about 0.1 eV.", "A label such as Ga1 counts that element's sites, in the structure's order.", "The formation energy is relative to fcc Sr (ferromagnetic in r²SCAN, unlike the real metal; the moments lower that metal by about 8 meV per Sr atom), fcc Pd (ferromagnetic in r²SCAN, unlike the real metal; the moments lower that metal by about 10 meV per Pd atom) and α-Ga.", "Our list of phases has no other structure of this formula, so none was compared."], "structure": {"cell": {"a": 4.402, "c": 26.82}, "sites": [["Sr", "4e", 0, 0, 0.1476], ["Pd", "2a", 0, 0, 0], ["Ga", "4d", 0, 0.5, 0.25], ["Ga", "4e", 0, 0, 0.3032], ["Ga", "4e", 0, 0, 0.3965], ["Ga", "8g", 0, 0.5, 0.0504]], "relaxed_in": "r²SCAN", "before_relaxation": {"source": "a guess, made by putting other elements into another crystal's structure, and relaxing or resizing it with learned potentials", "space_group": "I4/mmm", "cell": {"a": 4.4, "c": 26.656}, "sites": [["Sr", "4e", 0, 0, 0.1471], ["Pd", "2a", 0, 0, 0], ["Ga", "4d", 0, 0.5, 0.25], ["Ga", "4e", 0, 0, 0.3033], ["Ga", "4e", 0, 0, 0.3962], ["Ga", "8g", 0, 0.5, 0.0509]]}}, "values": {"formation_energy_eV_per_atom": -0.483, "energy_above_hull_meV_per_atom": 0, "cohesive_energy_eV_per_atom": 3.26, "band_gap_eV": 0.0, "states_at_fermi_level_per_eV_per_atom": 0.28, "unenhanced_sommerfeld_coefficient_mJ_per_K2_per_mol_of_atoms": 0.65, "density_g_per_cm3": 6.26, "volume_Å3_per_atom": 19.99, "magnetic_order": "none", "dimensions_of_bonding": 3, "is_polar": false, "nearest_neighbours_Å": {"Ga–Ga": 2.5, "Pd–Ga": 2.58, "Sr–Ga": 3.33}, "neighbours": {"Sr": "16 Ga at 3.33 to 3.52 Å", "Pd": "8 Ga at 2.58 Å [cube]", "Ga1": "8 Ga (4 at 2.62 and 4 at 3.11 Å) and 4 Sr at 3.52 Å [distorted cuboctahedron]", "Ga2": "5 Ga (1 at 2.50 and 4 at 2.62 Å) and 4 Sr at 3.38 Å", "Ga3": "5 Ga (1 at 2.50 and 4 at 2.62 Å) and 4 Sr at 3.33 Å", "Ga4": "2 Pd at 2.58 Å, 7 Ga (2 at 2.62, 1 at 2.71 and 4 at 3.11 Å) and 2 Sr at 3.41 Å"}, "shortest_distances_of_other_pairs_Å": {"Sr–Pd": 3.96}, "lowest_mixture_of_other_formulas": [{"formula": "SrPdGa6", "space_group": "P4/mmm", "share_of_atoms": 0.615, "formation_energy_eV_per_atom": -0.486, "structure_is_from": "OQMD"}, {"formula": "SrGa4", "space_group": "I4/mmm", "share_of_atoms": 0.385, "formation_energy_eV_per_atom": -0.479, "structure_is_from": "the Materials Project"}], "energy_above_that_mixture_meV_per_atom": 0}, "notes_on_the_results": {"notes": ["The relaxed crystal is itself among the listed phases, one built by analogy with a form of Ce₂PdGa₁₀.", "No moments survive from a start with parallel spins."]}, "run_times": {"relaxation_and_ground_state": ["The learned potential PET-MAD, first guess at the structure, which DFT may not use (13 atoms): 8 s on 4 vCPUs (AMD EPYC).", "r²SCAN single point, 4 runs (13 atoms): from 11 s (128 k-points, light settings) to 27 s (400 k-points) on 4 vCPUs (AMD EPYC), summing to 69 s.", "r²SCAN relaxation, 2 runs (13 atoms, 5 steps): 8 s (144 k-points) and 17 s (400 k-points) on 16 vCPUs (AMD EPYC).", "r²SCAN single point with band energies (13 atoms, 243 k-points, bands at 127 k-points): 17 s on 16 vCPUs (AMD EPYC).", "Together these used 16 vCPU-minutes."]}}